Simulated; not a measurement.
{"formula": "LiF", "space_group": "Fm-3m", "property": "the optical frequencies, with the atoms that move in each", "method": {"name": "lattice dynamics at Γ, starting from the crystal as relaxed in HSE06+D3", "program": "our DFT code", "run_in": "HSE06+D3", "as_run": ["Our DFT code calculated the vibrations at Γ by perturbation theory in HSE06+D3, for the relaxed crystal."], "in_general": "The harmonic frequencies at the zone centre of the primitive cell are calculated in the ground state's own method and magnetic order, for a metal or an insulator. They leave out the longitudinal shift, anharmonicity and the rest of the zone, so they can't show that a crystal is stable. Against 15 or more crystals' measurements, r²SCAN's and HSE06's highest frequency was typically 2 or 3% off, more if soft. Our DFT code gives the force constants, or VASP the forces on displaced atoms, from which our own scripts take them. The scripts impose the crystal's symmetry and the acoustic sum rule, and find the modes."}, "notes": ["Our DFT code calculated the vibrations at Γ by perturbation theory in HSE06+D3, for the relaxed crystal."], "values": {"lowest_optical_vibration_at_Γ_in_cm⁻¹": 337, "highest_vibration_at_Γ_without_the_longitudinal_shift_in_cm⁻¹": 337}, "structure": {"cell": {"a": 3.937}, "sites": [["Li", "4a", 0, 0, 0], ["F", "4b", 0.5, 0.5, 0.5]], "relaxed_in": "HSE06+D3", "starting_structure": "a measured one from the Crystallography Open Database"}, "notes_on_the_results": {"notes": ["Optical vibrations at Γ in cm⁻¹: 337 (×3). Its kinetic energy is 73% Li and 27% F. In a polar crystal these are the transverse frequencies.", "Each element's frequency in cm⁻¹, if one of its atoms moved in every primitive cell, all in step, with the other atoms held, as a root mean square over sites and directions: Li 288 and F 174. That leaves out the forces between an atom and its own copies, the nearest 2.8 Å away, so an atom that moved alone could be far faster. The root mean square of all the frequencies at Γ, with the three acoustic ones as zero, is 238 cm⁻¹."]}, "run_times": {"this_calculation": ["Our DFT code, HSE06+D3 DFPT Γ-point phonons with their ground state (2 atoms, 8×8×8 k-mesh): 17 s on 16 vCPUs (Intel Xeon)."]}}